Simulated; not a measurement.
{"formula": "C16H10Cl4O6Zn", "space_group": "P-1", "property": "point defect", "of": {"defect": "F on O's site", "site": ["O", "2i", 0.0304, 0.9717, 0.6787]}, "method": {"name": "HSE06 supercell at one k-point, with the atoms held where r²SCAN+rVV10 left them after a search in PBEsol, and corrected for its size", "program": "VASP 6.6.1, with our DFT code for the band gap and the permittivities, and pydefect 0.10.1 for the correction"}, "notes": ["The study in r²SCAN has these doubts. A charge more negative than −1 would be unusual for this defect, and isn't counted. Its last electrons may be trapped on the host's atoms beside it. Whether a charge more negative than −1 is stable isn't known, since that turns on an energy that this method can't give. The hybrid ran only on its structures, so a level beside a charge of −2 isn't settled here either.", "Only the nearest neighbours are listed, so longer bonds may be left out.", "The remaining notes are on the crystal's structure and ground state.", "The gap in r²SCAN+rVV10 is typically 20 to 30% too narrow, by our tests."], "caution": "Some of these results are doubtful; see the notes after them.", "structure": {"cell": {"a": 4.666, "b": 10.249, "c": 18.537, "alpha": 80.19, "beta": 90.49, "gamma": 83.2}, "sites": [["Zn", "2i", 0.1704, 0.0373, 0.4127], ["H", "2i", 0.1682, 0.6113, 0.9017], ["H", "2i", 0.1877, 0.6021, 0.4598], ["H", "2i", 0.2365, 0.3355, 0.2662], ["H", "2i", 0.3412, 0.063, 0.0252], ["H", "2i", 0.3099, 0.3247, 0.8016], ["H", "2i", 0.39, 0.7678, 0.8109], ["H", "2i", 0.3754, 0.0814, 0.2372], ["H", "2i", 0.425, 0.9129, 0.2777], ["H", "2i", 0.4993, 0.6251, 0.5091], ["H", "2i", 0.4541, 0.3063, 0.3895], ["C", "2i", 0.0532, 0.0107, 0.112], ["C", "2i", 0.1039, 0.7172, 0.8974], ["C", "2i", 0.1007, 0.2354, 0.0567], ["C", "2i", 0.1392, 0.7733, 0.5099], ["C", "2i", 0.1555, 0.9438, 0.8411], ["C", "2i", 0.1811, 0.0994, 0.0611], ["C", "2i", 0.2299, 0.8069, 0.8461], ["C", "2i", 0.2426, 0.4218, 0.6897], ["C", "2i", 0.2638, 0.6295, 0.5104], ["C", "2i", 0.3016, 0.5265, 0.635], ["C", "2i", 0.3, 0.97, 0.6756], ["C", "2i", 0.3593, 0.4063, 0.7601], ["C", "2i", 0.3881, 0.4017, 0.2784], ["C", "2i", 0.4596, 0.0014, 0.7411], ["C", "2i", 0.4562, 0.5042, 0.2248], ["C", "2i", 0.489, 0.6138, 0.6517], ["O", "2i", 0.0304, 0.9717, 0.6787], ["O", "2i", 0.0623, 0.2019, 0.4479], ["O", "2i", 0.1734, 0.5353, 0.5678], ["O", "2i", 0.2517, 0.8564, 0.4645], ["O", "2i", 0.2729, 0.0394, 0.795], ["O", "2i", 0.435, 0.9455, 0.6197], ["Cl", "2i", 0.0276, 0.3059, 0.669], ["Cl", "2i", 0.1517, 0.8416, 0.1178], ["Cl", "2i", 0.2622, 0.3445, 0.9925], ["Cl", "2i", 0.3036, 0.5222, 0.1378]], "relaxed_in": "r²SCAN+rVV10", "starting_structure": "a measured one from the Crystallography Open Database"}, "values": {"host_band_gap_eV": 4.28, "stable_charges": [1, -1], "further_charges_may_be_stable": true, "transition_levels": [{"charges": "+1/-1", "above_valence_band_eV": 1.7, "below_conduction_band_eV": 2.59}]}, "ground_state": {"method": "r²SCAN+rVV10", "program": "our DFT code", "energy_above_hull_meV_per_atom": 284, "magnetic_order": "none"}, "notes_on_the_results": {"notes": ["Charges from +1 to −3 were calculated, in a supercell of 148 atoms whose images lie 9.3 Å apart. There, at one mean-value k-point, away from Γ, VASP relaxed 20 defect structures with PBEsol, and then, with r²SCAN+rVV10, the best at each charge that the defect held. A relaxation stops, often at its first step in the second functional, once it is predicted to gain under 4 meV more in the first or 8 meV in the second, and that gain is counted. One that runs out of steps may have up to 50 meV left. The size correction (after Kumagai and Oba) uses a static permittivity of 3.1 to 3.9 by axis. Of three sites it is on the one that is lowest at a charge of +1, by 0.20 and 1.59 eV in PBEsol. Its other charges were started only there, and on another site its levels may differ. Of the six sites that O has, only three were calculated.", "VASP then ran HSE06 on four of the defect's structures and on the perfect cell, with the atoms held. Those are the states that were stable in r²SCAN or might become so, and the hybrid hasn't tested any other charge. The valence-band top is the perfect cell's highest level, moved by r²SCAN's step from its k-point to the true top, and the gap of 4.3 eV is HSE06's by our DFT code.", "As the Fermi level rises through the gap, the defect's charge goes from +1 to −1. (+1/−1) lies 1.70 eV above the valence-band top and 2.59 eV below the conduction-band bottom. It takes more than one electron at once (negative U), and there the charge 0 lies 0.11 eV higher.", "Counting from the valence-band top, the study from r²SCAN+rVV10's energies, in the same gap, has (+1/−1) at 1.57 eV; (−1/−2) at 4.16 eV. Not all of that study's levels are settled.", "At a charge of +1, it has 1 C at 1.36 Å, where O had 1 C at 1.26 Å. At a charge of −1, it has 2 H at 1.81 to 2.08 Å and 1 Zn at 1.98 Å, where O had 1 C at 1.26 Å and 1 Zn at 1.95 Å (of which 1 C is now 2.73 Å away), and lies 1.8 Å off the site.", "At a charge of −1, HSE06 leaves a force of 0.8 eV/Å, net of any in the perfect cell, on an atom, so that state might gain up to some tenths of an eV by relaxing.", "HSE06 often makes so wide a gap too narrow, by a few tenths of an eV or, in the widest, by over 2 eV, so levels may lie further from one edge or both than is given, and one just inside the true gap may be missed.", "The remaining notes are on the crystal's structure and ground state.", "Its volume ends 5% smaller than in the measured structure from which it began. The calculation leaves out thermal and zero-point expansion."], "on_the_method": {"known_error": "Twenty donors' levels were 0.13 eV from measured ones on average, but the eight deeper than 0.1 eV were 0.3 off and the worst 1.2."}}, "run_times": {"this_property": ["Our DFT code, r²SCAN single point, 2 runs (74 atoms): 9 s (12 k-points) and 27 s (48 k-points) on 16 vCPUs (AMD EPYC).", "Our DFT code, r²SCAN single point with band energies, 3 runs (74 atoms): from 15 s (30 k-points, bands at 4 k-points) to 23 s (12 k-points, bands at 22 k-points) on 16 vCPUs (AMD EPYC), summing to 61 s.", "Our DFT code, HSE06 single point with band energies (74 atoms, 8 k-points, bands at 2 k-points): 6.5 min on 32 vCPUs (Intel Xeon).", "Our DFT code, r²SCAN DFPT Γ-point phonons, permittivity and Born charges with their ground state (74 atoms, 12 k-points, further k-points of its own for the field's response): 3.3 min on 16 vCPUs (AMD EPYC).", "pydefect, finite-size charge corrections, 25 runs: 2 to 4 s each on 4 vCPUs, summing to 58 s.", "Its runs, timed or not, include those on the perfect crystal, and the semilocal search for the defect's structures."]}}